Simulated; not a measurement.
{"formula": "ZrAu2", "space_group": "I4/mmm", "property": "relaxed structure and ground state", "method": {"name": "MS2", "program": "VASP 6.6.1", "in_general": "The crystal is relaxed with density functional theory in VASP, a plane-wave PAW code, using MS2, a meta-GGA functional, with spin. DFT starts from a learned potential's guess (PET-MAD or PET-OMat) where that lies near the starting structure, and from the starting structure too where the guess goes far. A few collinear magnetic orders are tried wherever a moment survives, and the relaxation keeps the starting symmetry unless such an order lowers it. All this is at 0 K, for perfectly ordered crystals, without zero-point energy, spin–orbit coupling, a Hubbard U or long-range dispersion forces. VASP gives the energies, forces and stresses, and our own optimiser moves the atoms and the cell, with the stress corrected for the finite cutoff. In our tests, runs on one structure settled in states up to 0.17 eV per atom apart, and volumes were up to 8% too small.", "caveats": ["In our tests on magnetic metals, MS2's runs in VASP on one structure settled in states up to 0.17 eV per atom apart."]}, "structure": {"cell": {"a": 3.545, "c": 8.751}, "sites": [["Zr", "2a", 0, 0, 0], ["Au", "4e", 0, 0, 0.3309]], "relaxed_in": "MS2", "starting_structure": "a calculated one from the Materials Project", "before_relaxation": {"space_group": "I4/mmm", "cell": {"a": 3.57, "c": 8.831}, "sites": [["Zr", "2a", 0, 0, 0], ["Au", "4e", 0, 0, 0.3317]]}}, "values": {"volume_Å3_per_atom": 18.33, "density_g_per_cm3": 14.65, "formation_energy_eV_per_atom": -0.652, "band_gap_eV": 0.0, "magnetic_order": "ferromagnetic", "net_spin_moment_μB_per_formula_unit": 0.19, "largest_atomic_spin_moment_μB": 0.11}, "notes_on_the_results": {"notes": ["Relaxed ZrAu₂: space group I4/mmm, 3 atoms in the primitive cell, 18.33 Å³ per atom, 14.65 g/cm³", "Neighbours: Zr has 10 Au (2 at 2.90 and 8 at 2.91 Å) and 4 Zr at 3.54 Å. Au has 5 Au (4 at 2.88 and 1 at 2.96 Å) and 5 Zr (1 at 2.90 and 4 at 2.91 Å).", "Formation energy: −0.652 eV per atom, from hcp Zr (space group P6_3/mmc) and fcc Au (space group Fm-3m).", "Magnetism: undecided, since no order with opposed spins was tried. The results here are for parallel spins, which make it ferromagnetic, with a net moment of 0.19 μB per formula unit (μ₀M = 0.041 T). The moments within atomic spheres, whose radii are about 0.4 of each atom's shortest bond and so grow with it, are Zr 0.11 μB. DFT often gives a metal weak moments that the real one lacks, so these may not be real.", "This is the lowest state found from two collinear starts. On the structure relaxed from parallel spins, rougher runs with fewer k-points give the states these energies in meV per Zr: parallel, −4.2; no moments, 0. With each relaxed and with the full k-points, the best other state lies 2.0 meV per Zr higher.", "Band gap (MS2): none, so it is a metal. The density of states at the Fermi level, averaged over about 0.1 eV, is 0.44 per eV per atom. Its spin polarisation is 13%, in favour of the majority spin."]}, "run_times": {"this_calculation": ["VASP, MS2 single point, 3 runs (3 atoms, light settings): from 52 s (512 k-points) to 2.5 min (75 k-points, spin-polarised) on 4 vCPUs (AMD EPYC), summing to 5.5 min.", "The learned potential PET-OMat, finite-difference Hessian to precondition DFT's relaxation, 3 runs (3 atoms): 9 to 10 s each on 4 vCPUs (AMD EPYC), summing to 28 s.", "VASP, MS2 relaxation (3 atoms, 400 k-points, 4 steps): 3.2 min on 4 vCPUs (AMD EPYC).", "VASP, MS2 relaxation, 2 runs (3 atoms, 1,944 k-points, 3 steps): 2.2 min and 7.2 min (spin-polarised) on 16 vCPUs (AMD EPYC).", "VASP, MS2 single point with band energies (3 atoms, 1,944 k-points, bands at 184 k-points, spin-polarised): 3.9 min on 16 vCPUs (AMD EPYC).", "Together these used 4.2 vCPU-hours."]}}